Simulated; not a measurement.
{"formula": "CaPd3S4", "space_group": "Pm-3n", "property": "orbital make-up of the electronic states", "method": {"name": "r²SCAN, with Löwdin's projections of the states", "program": "our DFT code", "known_error": "In our tests on 61 crystals, our DFT code and VASP agreed within 0.05 eV on a centre and 1 point on a share nine times in ten, but another choice of orbitals often changes a share by 10 to 60% of itself, and typically moves a centre by 0.1 eV, or by 0.3 for an early metal's d and 0.7 for a metal's p."}, "notes": ["Our DFT code projects the states on free atoms' orbitals, made orthogonal by Löwdin's method, and our own script averages over energy, so counts and shares are approximate.", "A shell's centre is the mean energy of the middle 80% of its filled states, over all its element's atoms, and its marks are the means around their 10% and 90% points. Its count includes its share of the bonds, so a formally empty shell has one too.", "Energies are from the Fermi level, and states are counted down to −12 eV, or −17 for S 3p. A shell may have gaps between its marks, so its centre is a mean and needn't be a level. Weight in a distant band can pull a mark far out, and the centre too.", "Densities of states are of both spins, and are converged to about 5%, except beside narrow peaks and in dips. Those at the Fermi level are averaged over about 0.1 eV, so beside a steep edge they take in its tail.", "The rest of the states lies in shells that aren't named, such as most elements' outer s, or in no orbital, as between the atoms. Most metals' empty p shells aren't projected on, so their neighbours' counts and shares take in part of that weight.", "The empty d shell of Ca is projected on for the shares, and not for the counts.", "The d shell of Ca is wide enough to take in part of the neighbours' states, so its weight at the Fermi level can be too high."], "caution": "The crystal's structure or ground state is in some doubt; see the notes after the results.", "values": {"filled_shells": {"Pd 4d": {"electrons_per_atom": 8.9, "centre_eV": -2.56, "lower_mark_eV": -5.1, "upper_mark_eV": -0.8}, "S 3p": {"electrons_per_atom": 4.7, "centre_eV": -3.13, "lower_mark_eV": -5.5, "upper_mark_eV": -0.5}}, "states_at_the_fermi_level_per_eV_per_atom": 0.038, "mean_states_per_eV_per_atom_in_ranges_from_the_fermi_level": {"−1.5 to 0 eV": 1.06, "−0.3 to 0 eV": 0.48, "0 to 0.3 eV": 0.017, "0 to 1.5 eV": 0.15}, "shares_at_the_fermi_level_percent": {"S 3p": 59, "Pd 4d": 35, "Ca 3d": 3, "the rest": 4}, "states_at_the_fermi_level_per_eV_per_atom_of_its_element": {"Ca 3d": 0.01, "Pd 4d": 0.035, "S 3p": 0.044}}, "structure": {"cell": {"a": 6.662}, "sites": [["Ca", "2a", 0, 0, 0], ["Pd", "6c", 0.25, 0, 0.5], ["S", "8e", 0.25, 0.25, 0.25]], "relaxed_in": "r²SCAN", "starting_structure": "a calculated one from the Open Quantum Materials Database"}, "ground_state": {"method": "r²SCAN", "program": "our DFT code", "energy_above_hull_meV_per_atom": 31, "magnetic_order": "none"}, "notes_on_the_results": {"notes": ["Within 1.5 eV of the Fermi level the density of states, per eV and atom and averaged over about 0.1 eV, is highest (1.94) at −0.90 eV. It stays above half of that from −1.13 to −0.28 eV. Within 1.5 eV of the Fermi level it is lowest (0.017) at +0.10 eV.", "The remaining notes are on the crystal's structure and ground state.", "The ground state's bands, in r²SCAN, touch or overlap only slightly, and that functional can close a real gap."]}, "run_times": {"this_property": ["Our DFT code, r²SCAN single point with density of states, 2 runs (16 atoms, 5×5×5 k-mesh, 10×10×10 k-mesh for the density of states): 12 to 14 s each on 16 vCPUs (AMD EPYC).", "Of these, the runs added for the analysis of the shells (methods run: r²SCAN) used 3.2 vCPU-minutes.", "Of these, the runs added for the analysis of the Fermi level (methods run: r²SCAN) used 3.7 vCPU-minutes.", "A calculation may also rest on runs that weren't added for it."]}}